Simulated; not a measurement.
{"material": "amorphous SiO₂/largely crystalline HfO₂ with an oxide layer of Lu", "family": "dipole layers between amorphous silica and largely crystalline hafnia", "design": {"dopant": "Lu", "codopant": null, "share": 50}, "added_cations_1e14_per_cm2": {"Lu": 7.26}, "method": "Learned potentials made this structure. NEP89 quenched the two films, and PET-MAD relaxed them, and then, with every mass set to 25 u, melted the middle of the stack at 5000 K, held it at 3200 K for 4.5 ps, cooled it to 1400 K in 9 ps and then to 100 K, and relaxed it. r²SCAN at 500 eV (PAW, Γ point, dipole correction) then relaxed it for up to 12 steps, towards 0.12 eV/Å. Atoms tagged 0 stayed where the potentials put them, and those tagged 2 moved as one body. The undoped stacks' and crystalline oxides' values were calculated beforehand in the DFT code, with the same PAW files. A threshold shift is the vacuum step of a blank, which is the same stack with a layer of HfO₂, less this stack's.", "check_against_measurements": "This method missed its check: for six elements, differences between mean shifts were 0.32 V off, where 0.25 was allowed and predicting no change gives 0.44. That supports a large change's direction, and not its size. The other quantities are unchecked. No measured shift was compared for Lu.", "limits": "There is no silicon channel, gate metal or fixed charge, and the layer was put at the interface by hand. The potentials have no explicit long-range electrostatics. PET-MAD's energies favour large dipoles more than r²SCAN's do, so it probably exaggerates differences between layers. The slab's free faces can set its gap. The melt's height is fixed by an assumed volume for each oxide, which the added thickness mostly repeats.", "note": "This is one small glass. Its step scatters from glass to glass by 0.6 to 1.2 V, depending on the layer, so only the mean of many is a prediction. A state's shares are as the DFT code divides it among the atoms, and another division would give other shares.", "zero_of_the_shifts": "The blank only adds HfO₂ to HfO₂, which should shift nothing, yet its vacuum step lies 0.26 ± 0.05 V from that of the stack with no layer, for an unknown cause. So the zero of these shifts is unsure by about that much, and those from the blank were mostly more negative than the measured ones. This layer's mean shift is negative from the blank and positive from the stack with no layer, so the calculation doesn't show which way it moves a threshold.", "threshold_shift_of_all_cells_V": {"mean": -0.252, "standard_error": 0.076, "cells": 128, "mean_from_the_stack_with_no_layer": 0.013}, "r2SCAN": {"vacuum_step_hafnia_less_silica_eV": -1.946, "slab_gap_eV": 3.813, "highest_filled_state_shares": {"Si": 0.02, "O": 0.9, "Hf": 0.0, "Lu": 0.07}, "lowest_empty_state_shares": {"Si": 0.0, "O": 0.39, "Hf": 0.61, "Lu": 0.0}, "threshold_shift_V": 0.08, "largest_force_left_eV_per_angstrom": 0.104, "dopants": {"Lu": {"effective_coordination_number": 5.25, "oxygen_bond_angstrom": 2.2, "share_of_its_oxygens_on_Si": 0.59, "share_of_its_oxygens_on_Hf": 0.56}}, "Si_O_Si_bridges": 39, "oxygens_on_one_Si": 18, "O_O_bonds": 0}, "structure_from_the_learned_potentials": {"cell_angstrom": [10.5, 10.5, 29.0], "elements": "Si O O O O Si O Si O O O O O O O O Si O O O O Si Si O Si Si Si Si O O O O O O O O O Si O O O Si Si O O O Si O Si Si Si Si O O Si O O O O O O O Si Si O O Si Si O Si O O O O O O O Hf O O O O O O Hf Hf Hf Hf Hf Hf Hf O O Hf Hf Hf Hf Hf Hf Hf Hf Hf Hf O O O O O Hf O O O Hf O O Hf O O O O O O O O O O O O O Hf O O Hf O O O O O Hf O O O O O Lu O Lu O O Lu Lu Lu O O O O O Lu O O O O Lu Lu", "tags": "00000110011001011111111110001000100000011011111001110100100101001111111022111212111212111222212111111221221221112122111222122212221122221112211211111111111111111111", "positions_angstrom": [[9.438, 1.567, 7.283], [3.667, 6.087, 7.442], [10.252, 8.343, 5.662], [7.912, 2.169, 7.436], [0.241, 3.894, 8.564], [0.579, 7.009, 11.549], [8.811, 1.942, 12.756], [0.986, 3.529, 7.19], [6.335, 0.138, 7.197], [7.308, 3.954, 12.682], [3.256, 0.589, 11.806], [3.45, 8.221, 8.965], [4.907, 9.695, 5.305], [1.571, 2.096, 10.403], [9.073, 8.654, 8.162], [0.419, 1.008, 13.982], [0.609, 5.561, 16.408], [6.358, 1.744, 11.609], [8.974, 4.353, 10.605], [3.809, 1.426, 14.621], [2.007, 7.719, 11.934], [6.335, 7.311, 10.581], [7.274, 2.343, 12.796], [2.407, 3.045, 12.684], [10.151, 4.97, 9.65], [6.342, 1.71, 7.552], [2.511, 9.424, 8.375], [1.383, 8.343, 5.866], [10.153, 8.015, 10.632], [2.467, 2.821, 7.313], [5.47, 8.047, 7.246], [5.261, 2.635, 6.736], [7.068, 6.162, 11.478], [9.355, 0.16, 6.502], [1.267, 4.969, 6.516], [10.402, 2.577, 6.427], [9.43, 6.233, 8.902], [3.481, 10.419, 5.717], [10.253, 1.352, 8.677], [1.673, 10.155, 9.536], [5.437, 6.581, 9.408], [2.72, 5.62, 6.196], [5.13, 2.324, 14.944], [6.531, 1.843, 14.18], [5.847, 1.699, 9.073], [5.45, 8.355, 11.35], [2.838, 2.117, 11.461], [7.583, 8.795, 5.917], [6.082, 9.27, 6.382], [5.631, 2.562, 10.394], [5.284, 8.195, 14.95], [9.087, 7.722, 9.442], [2.229, 6.995, 5.432], [10.31, 0.368, 11.348], [9.071, 9.065, 6.573], [2.196, 9.582, 5.147], [9.053, 1.344, 16.315], [1.453, 8.596, 7.472], [3.56, 4.339, 5.529], [7.608, 8.053, 9.952], [3.37, 10.364, 7.357], [0.762, 5.64, 10.649], [4.518, 7.212, 8.254], [3.714, 2.834, 6.216], [6.422, 3.962, 10.206], [8.744, 8.998, 16.293], [9.74, 0.614, 12.901], [7.49, 4.637, 11.216], [4.085, 2.827, 10.67], [0.624, 0.867, 9.998], [6.757, 7.926, 14.399], [3.457, 1.497, 5.286], [0.27, 9.829, 21.827], [3.774, 2.055, 22.035], [9.069, 8.632, 20.107], [2.295, 9.296, 16.159], [4.026, 8.897, 18.14], [7.273, 0.583, 23.415], [5.518, 3.39, 20.141], [7.268, 9.829, 21.828], [6.284, 5.559, 17.81], [5.573, 5.98, 20.128], [2.028, 3.745, 20.031], [5.52, 6.99, 23.846], [7.216, 4.757, 19.588], [3.772, 0.581, 23.414], [5.624, 2.023, 18.484], [7.297, 9.868, 19.705], [3.763, 10.064, 19.788], [2.021, 8.42, 22.311], [9.022, 3.173, 22.331], [9.019, 4.547, 23.8], [2.022, 1.733, 23.851], [9.078, 7.586, 17.81], [5.521, 8.42, 22.311], [0.268, 9.91, 19.732], [8.972, 1.884, 18.227], [3.672, 0.183, 16.299], [5.421, 7.348, 18.551], [1.895, 2.076, 18.426], [3.935, 4.695, 19.754], [7.27, 5.839, 23.425], [3.77, 5.84, 23.425], [5.485, 8.654, 20.21], [9.02, 6.988, 23.846], [5.52, 9.794, 23.778], [3.607, 6.184, 18.428], [2.019, 4.547, 23.8], [5.522, 3.172, 22.332], [1.99, 1.525, 16.437], [7.208, 8.278, 18.31], [0.794, 5.78, 18.072], [0.27, 5.839, 23.424], [0.338, 0.699, 18.149], [3.769, 4.58, 21.846], [0.272, 0.583, 23.414], [3.758, 0.95, 18.201], [7.327, 3.166, 18.26], [0.252, 8.624, 18.063], [0.27, 4.581, 21.844], [5.521, 4.548, 23.799], [7.271, 4.581, 21.845], [2.01, 0.78, 19.988], [0.271, 2.058, 22.035], [9.024, 9.792, 23.779], [2.02, 6.989, 23.844], [0.316, 8.829, 14.594], [3.771, 7.303, 22.029], [0.27, 7.302, 22.027], [9.021, 8.418, 22.311], [8.955, 3.514, 20.214], [3.954, 3.512, 18.072], [2.023, 3.172, 22.331], [9.022, 1.732, 23.853], [7.271, 7.302, 22.028], [7.273, 2.057, 22.036], [5.567, 0.657, 19.97], [5.358, 9.702, 15.654], [0.042, 4.651, 19.655], [5.524, 1.732, 23.853], [2.022, 9.794, 23.779], [2.051, 8.678, 20.079], [7.168, 0.56, 18.005], [3.766, 9.828, 21.826], [8.927, 7.93, 14.248], [4.827, 3.876, 14.93], [1.701, 2.613, 14.529], [10.417, 6.778, 13.014], [1.948, 6.442, 15.954], [4.588, 5.124, 16.567], [0.225, 10.374, 15.999], [3.658, 9.089, 11.863], [4.862, 7.192, 16.193], [8.88, 5.903, 19.168], [0.129, 3.193, 18.298], [9.706, 6.433, 16.179], [8.97, 0.635, 19.837], [1.856, 7.66, 14.194], [8.715, 10.045, 13.606], [3.987, 8.317, 13.908], [0.775, 4.165, 15.675], [5.516, 1.73, 16.425], [2.212, 7.745, 17.763], [7.402, 0.114, 15.731]]}, "structure_after_r2SCAN": {"cell_angstrom": [10.5, 10.5, 29.0], "elements": "Si O O O O Si O Si O O O O O O O O Si O O O O Si Si O Si Si Si Si O O O O O O O O O Si O O O Si Si O O O Si O Si Si Si Si O O Si O O O O O O O Si Si O O Si Si O Si O O O O O O O Hf O O O O O O Hf Hf Hf Hf Hf Hf Hf O O Hf Hf Hf Hf Hf Hf Hf Hf Hf Hf O O O O O Hf O O O Hf O O Hf O O O O O O O O O O O O O Hf O O Hf O O O O O Hf O O O O O Lu O Lu O O Lu Lu Lu O O O O O Lu O O O O Lu Lu", "tags": "00000110011001011111111110001000100000011011111001110100100101001111111022111212111212111222212111111221221221112122111222122212221122221112211211111111111111111111", "positions_angstrom": [[9.438, 1.567, 7.283], [3.667, 6.087, 7.442], [10.252, 8.343, 5.662], [7.912, 2.169, 7.436], [0.241, 3.894, 8.564], [0.63, 6.939, 11.492], [8.767, 1.831, 12.684], [0.986, 3.529, 7.19], [6.335, 0.138, 7.197], [7.324, 3.901, 12.669], [3.315, 0.604, 11.676], [3.45, 8.221, 8.965], [4.907, 9.695, 5.305], [1.543, 2.092, 10.39], [9.073, 8.654, 8.162], [0.408, 0.89, 13.874], [0.63, 5.362, 16.285], [6.284, 1.747, 11.583], [9.009, 4.369, 10.629], [3.807, 1.137, 14.465], [2.038, 7.672, 11.874], [6.354, 7.292, 10.581], [7.25, 2.289, 12.75], [2.465, 3.025, 12.632], [10.161, 4.968, 9.632], [6.342, 1.71, 7.552], [2.511, 9.424, 8.375], [1.383, 8.343, 5.866], [10.172, 7.97, 10.641], [2.467, 2.821, 7.313], [5.47, 8.047, 7.246], [5.261, 2.635, 6.736], [7.066, 6.132, 11.486], [9.355, 0.16, 6.502], [1.267, 4.969, 6.516], [10.402, 2.577, 6.427], [9.43, 6.233, 8.902], [3.481, 10.419, 5.717], [10.253, 1.352, 8.677], [1.679, 10.146, 9.535], [5.438, 6.583, 9.412], [2.72, 5.62, 6.196], [5.066, 2.107, 14.824], [6.523, 1.737, 14.119], [5.839, 1.68, 9.064], [5.498, 8.363, 11.348], [2.86, 2.127, 11.376], [7.583, 8.795, 5.917], [6.082, 9.27, 6.382], [5.614, 2.582, 10.352], [5.313, 8.042, 14.823], [9.104, 7.717, 9.439], [2.229, 6.995, 5.432], [10.284, 0.299, 11.28], [9.071, 9.065, 6.573], [2.196, 9.582, 5.147], [9.021, 1.131, 16.159], [1.453, 8.596, 7.472], [3.56, 4.339, 5.529], [7.632, 8.031, 9.967], [3.37, 10.364, 7.357], [0.842, 5.615, 10.55], [4.518, 7.212, 8.254], [3.714, 2.834, 6.216], [6.465, 3.946, 10.179], [8.784, 8.791, 16.156], [9.71, 0.516, 12.818], [7.511, 4.613, 11.213], [4.066, 2.89, 10.569], [0.621, 0.851, 9.978], [6.809, 7.851, 14.296], [3.457, 1.497, 5.286], [0.237, 9.62, 21.67], [3.741, 1.846, 21.878], [9.037, 8.411, 19.958], [2.295, 9.064, 16.017], [4.018, 8.692, 17.989], [7.24, 0.374, 23.259], [5.477, 3.174, 19.986], [7.236, 9.62, 21.672], [6.178, 5.287, 17.668], [5.554, 5.771, 19.988], [1.999, 3.519, 19.894], [5.488, 6.781, 23.69], [7.182, 4.538, 19.418], [3.739, 0.372, 23.257], [5.603, 1.806, 18.343], [7.267, 9.651, 19.538], [3.746, 9.848, 19.639], [1.988, 8.211, 22.154], [8.988, 2.964, 22.174], [8.986, 4.338, 23.644], [1.989, 1.524, 23.694], [9.065, 7.384, 17.66], [5.488, 8.211, 22.154], [0.237, 9.708, 19.578], [8.942, 1.655, 18.056], [3.664, -0.039, 16.189], [5.404, 7.13, 18.399], [1.877, 1.877, 18.296], [3.907, 4.487, 19.601], [7.237, 5.63, 23.269], [3.737, 5.631, 23.268], [5.457, 8.433, 20.056], [8.987, 6.78, 23.69], [5.486, 9.585, 23.621], [3.565, 5.998, 18.311], [1.986, 4.338, 23.643], [5.489, 2.962, 22.175], [1.999, 1.314, 16.313], [7.186, 8.044, 18.152], [0.801, 5.571, 17.946], [0.238, 5.63, 23.267], [0.319, 0.488, 17.999], [3.736, 4.37, 21.689], [0.239, 0.374, 23.258], [3.728, 0.738, 18.091], [7.308, 2.938, 18.119], [0.231, 8.401, 17.948], [0.237, 4.372, 21.688], [5.488, 4.339, 23.643], [7.238, 4.372, 21.688], [1.977, 0.566, 19.852], [0.238, 1.849, 21.879], [8.991, 9.583, 23.622], [1.987, 6.78, 23.688], [0.347, 8.684, 14.429], [3.738, 7.094, 21.873], [0.237, 7.094, 21.871], [8.988, 8.209, 22.155], [8.915, 3.316, 20.076], [3.88, 3.303, 17.929], [1.99, 2.963, 22.174], [8.989, 1.523, 23.696], [7.238, 7.093, 21.872], [7.24, 1.848, 21.88], [5.55, 0.438, 19.832], [5.372, 9.513, 15.591], [-0.0, 4.432, 19.499], [5.491, 1.523, 23.697], [1.989, 9.585, 23.623], [2.032, 8.454, 19.928], [7.136, 0.339, 17.849], [3.733, 9.619, 21.67], [8.999, 7.744, 14.119], [4.633, 3.636, 14.806], [1.75, 2.448, 14.43], [10.499, 6.578, 12.939], [1.99, 6.213, 15.834], [4.443, 4.941, 16.406], [0.23, 10.208, 15.841], [3.658, 9.076, 11.723], [4.883, 6.984, 16.011], [8.844, 5.666, 18.963], [0.09, 2.975, 18.164], [9.742, 6.241, 16.028], [8.943, 0.41, 19.68], [1.942, 7.528, 14.122], [8.719, 9.916, 13.525], [4.037, 8.211, 13.778], [0.788, 3.945, 15.603], [5.431, 1.545, 16.312], [2.187, 7.554, 17.661], [7.419, -0.141, 15.517]]}, "run_times": ["melt and quench of 2 cells with the learned potential PET-MAD, 64 runs (164 atoms): 2,737 to 4,659 s each on 4 vCPUs (AMD EPYC, Intel Xeon).", "r²SCAN relaxation, 128 runs (164 atoms): 130 to 1,307 s each on 16 vCPUs (AMD EPYC, Intel Xeon).", "HSE06 single point, 4 runs (164 atoms): 473 to 563 s each on 16 vCPUs (AMD EPYC)."]}